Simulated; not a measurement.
{"formula": "Cu2GaAlTe4", "space_group": "I-42m", "property": "Raman spectrum", "method": {"name": "harmonic modes at Γ, from force constants by displacements in r²SCAN+rVV10, and Born charges and Raman tensors by perturbation theory in r²SCAN, with Placzek's formula for a powder's areas at 532 nm and 300 K, off resonance", "program": "The DFT code, with our own scripts for the modes, their symmetries and their areas", "known_error": "In our tests on 40 insulators, half of 110 measured Raman lines were met within 1.4%, and nine in ten within 7%."}, "notes": ["Strongest means of largest area. Widths aren't calculated, and a narrow line may stand taller.", "Only a few kinds of bond are examined in naming a mode's motion, so it may also stretch others.", "Copper's filled 3d levels lie too high in r²SCAN, which often makes the gap far too narrow, so the electrons' response may be several times too large.", "Stability away from Γ wasn't calculated.", "The values leave out spin–orbit coupling.", "The remaining notes are on the crystal's structure and ground state.", "r²SCAN+rVV10 puts Cu's and Ag's filled d levels too high, so such a compound's gap is typically 0.6 to 1.1 eV too narrow, and can close.", "With spin–orbit coupling a gap in r²SCAN+rVV10 is usually too narrow, so it needn't be nearer the real one than the gap without."], "caution": "Some of these results are doubtful; see the notes after them.", "structure": {"cell": {"a": 5.981, "c": 12.055}, "sites": [["Cu", "4d", 0, 0.5, 0.25], ["Ga", "2a", 0, 0, 0], ["Al", "2b", 0, 0, 0.5], ["Te", "8i", 0.2496, 0.2496, 0.3683]], "relaxed_in": "r²SCAN+rVV10", "starting_structure": "a calculated one from the Alexandria database"}, "values": {"lines_allowed_by_symmetry": 14, "strongest_line_cm-1": null, "strongest_line_percent_of_area": null, "strongest_line_efficiency_1e-9_per_cm_per_sr": null, "total_efficiency_1e-9_per_cm_per_sr": null, "lines": [{"frequency_cm-1": 58, "symmetry": "E", "area_percent_of_strongest": null, "kinetic_energy_and_motion": "Te 60%, Cu 22%"}, {"frequency_cm-1": 69, "symmetry": "B1", "area_percent_of_strongest": null, "kinetic_energy_and_motion": "Cu 57%, Te 43%"}, {"frequency_cm-1": 84, "symmetry": "E", "area_percent_of_strongest": null, "kinetic_energy_and_motion": "Te 64%, Cu 26%"}, {"frequency_cm-1": 85, "symmetry": "B2", "area_percent_of_strongest": null, "kinetic_energy_and_motion": "Te 66%, Ga 24%"}, {"frequency_cm-1": 135, "symmetry": "A1", "area_percent_of_strongest": null, "kinetic_energy_and_motion": "Te 100%"}, {"frequency_cm-1": 150, "symmetry": "A1", "area_percent_of_strongest": null, "kinetic_energy_and_motion": "Te 100%"}, {"frequency_cm-1": 152, "symmetry": "B2", "area_percent_of_strongest": null, "kinetic_energy_and_motion": "Cu 82%, Te 16%; stretches Cu–Te"}, {"frequency_cm-1": 160, "symmetry": "E", "area_percent_of_strongest": null, "kinetic_energy_and_motion": "Cu 73%, Te 19%; stretches Cu–Te"}, {"frequency_cm-1": 179, "symmetry": "E", "area_percent_of_strongest": null, "kinetic_energy_and_motion": "Cu 60%, Te 40%; stretches Cu–Te"}, {"frequency_cm-1": 183, "symmetry": "B1", "area_percent_of_strongest": null, "kinetic_energy_and_motion": "Te 57%, Cu 43%; stretches Cu–Te"}, {"frequency_cm-1": 194, "symmetry": "E", "area_percent_of_strongest": null, "kinetic_energy_and_motion": "Ga 63%, Te 35%"}, {"frequency_cm-1": 209, "symmetry": "B2", "area_percent_of_strongest": null, "kinetic_energy_and_motion": "Ga 62%, Te 37%"}, {"frequency_cm-1": 292, "symmetry": "E", "area_percent_of_strongest": null, "kinetic_energy_and_motion": "Al 88%; stretches Al–Te"}, {"frequency_cm-1": 326, "symmetry": "B2", "area_percent_of_strongest": null, "kinetic_energy_and_motion": "Al 85%; stretches Al–Te"}], "optical_modes_by_where_symmetry_allows_them": {"Raman": "2A1 + 2B1", "Raman and infrared": "4B2 + 6E", "neither Raman nor infrared": "A2"}, "mean_electronic_permittivity": 10.16}, "ground_state": {"method": "r²SCAN+rVV10", "program": "dft", "energy_above_hull_meV_per_atom": 9, "magnetic_order": "none"}, "notes_on_the_results": {"notes": ["In r²SCAN+rVV10 the least direct gap is only 0.63 eV, under our limit of 0.7 eV, below which a response of third order depends strongly on the gap, and may not be converged. So the lines' areas are unsettled, and nothing that rests on them counts as a value.", "By the unsettled areas, the line of largest area, at 150 cm⁻¹ and of symmetry A1, has an efficiency of 9866 × 10⁻⁹ per cm and steradian, and 39% of the area of all the transverse lines. Together, they have 25537 × 10⁻⁹ per cm and steradian.", "In the vibration at 150 cm⁻¹, with the largest move of an atom taken as 0.1 Å, the first-order changes of length include +0.06 Å for Cu–Te (2.55 Å long), −0.07 Å for Al–Te (2.64 Å long) and −0.05 Å for Ga–Te (2.65 Å long).", "With a least direct gap of only 0.63 eV in r²SCAN+rVV10, the Raman strengths are rough, and in our test a gap of 1.2 eV gave ZnO the wrong strongest line. They grow fast as a gap narrows, so any error in the gap shows in them, and a laser of 2.33 eV that is near the real gap, or above it, gives other strengths, by resonance.", "Polar modes are given at their transverse frequencies, with only the Raman area that is scattered within about 15 cm⁻¹ of those. Their longitudinal and oblique waves scatter at other frequencies, up to 333 cm⁻¹, and are left out of the lines, the total and the shares."]}, "run_times": {"this_property": ["r²SCAN+rVV10 finite-difference Γ-point phonons with their ground state (8 atoms, 200 k-points): 80 s on 16 vCPUs (AMD EPYC).", "r²SCAN DFPT permittivity and Born charges with their ground state (8 atoms, 200 k-points, further k-points of its own for the field's response): 47 s on 16 vCPUs (AMD EPYC).", "r²SCAN DFPT Raman tensors and χ⁽²⁾ with their ground state (8 atoms, 4×4×4 k-mesh, 7×7×7 k-mesh for the density and further k-points of its own for the field's response): 13 min on 16 vCPUs (AMD EPYC).", "Together these used 4.0 vCPU-hours."]}}